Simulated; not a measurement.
{"formula": "ScAlGe2", "space_group": "P4/mmm", "property": "optical response and colour of a metal", "method": {"name": "r²SCAN", "program": "dft", "known_error": "In our tests on 21 metals, its reflectance near 633 nm missed the measured one by 4 percentage points in the median, but by 19 to 28 in copper, TiN and AuAl₂, and in an earlier test by 38 in VN."}, "notes": ["The spectrum is that of independent particles, without local fields or spin–orbit coupling. The free electrons' damping isn't calculated, but taken as 0.1 eV. The transitions between bands are smeared by 0.1 eV, and their lifetimes, which would smooth peaks and dips, are left out.", "A reflectance is a flat surface's at normal incidence, and the colour is that of its mirror reflection in daylight. They and ε are means over polarisations. The film is free-standing and has that mean ε, and the sunlight is AM1.5G. The sphere is far smaller than the wavelength, and a value for a range is a mean over photon energy.", "The lowest plasmon is taken as the first energy at which ε₁ rises through zero with an ε₂ under 2, or under 5 if that zero is sharp. The strongest peak of energy loss can lie far higher. Over 8 eV ε₁ often grazes zero, so the plasmon can be many eV wide, and another zero could have counted. Its energy hasn't been tested against measurement."], "structure": {"cell": {"a": 4.257, "c": 3.871}, "sites": [["Sc", "1a", 0, 0, 0], ["Al", "1c", 0.5, 0.5, 0], ["Ge", "2e", 0, 0.5, 0.5]], "relaxed_in": "r²SCAN", "starting_structure": "a calculated one from the Alexandria database"}, "values": {"unscreened_plasma_energy_of_free_electrons_eV": 7.92, "least_unscreened_plasma_energy_over_polarisations_eV": 7.33, "polarisation_of_plasmon_and_onset": "across c", "lowest_plasmon_eV": 16.3, "interband_onset_eV": null, "reflectance_percent": {"450 nm": 64, "550 nm": 67, "633 nm": 70, "650 nm": 71}, "permittivity_at_633_nm": {"ε1": -17, "ε2": 23}, "interband_ε2": {"0.5 eV": 67, "0.75 eV": 56, "1 eV": 35, "1.25 eV": 34, "1.5 eV": 31, "2 eV": 21, "3 eV": 17, "5 eV": 9.0}, "plasmonic_quality_−ε1/ε2_at_633_nm": 0.74, "colour_CIELAB": {"L*": 86, "a*": 1, "b*": 3, "C*": 3}, "sunlight_absorbed_by_an_opaque_piece_percent": 26, "daylight_through_a_10_nm_film_percent": 18, "width_of_hyperbolic_range_eV": 0.0, "absorption_of_a_small_sphere_in_water_um2_per_um3": {"400 to 700 nm": 11, "700 to 1350 nm": 3.0}, "mean_interband_ε2_from_800_to_2500_nm": 43}, "ground_state": {"method": "r²SCAN", "program": "dft", "energy_above_hull_meV_per_atom": 136, "magnetic_order": "none"}, "notes_on_the_results": {"notes": ["The free electrons' plasma energy is 7.92 eV (8.2 across c and 7.3 along c). The plasmon is given for light polarised across c, where the crystal conducts best. With the transitions between bands, the lowest plasmon lies at 16.30 eV, where that polarisation's ε₁ rises through zero and ε₂, with the free electrons' part, is 0.12.", "For light polarised across c, the ε₂ of the transitions between bands is already over 1 at 0.3 eV, the lowest energy that is looked at, so no onset is given. A clear window, in which it stays under 1 just above the plasmon, is looked for only where the plasmon lies under 5 eV.", "At 633 nm, by axis, ε is −24 + 24i across c and −2.8 + 19i along c. Depending on the polarisation, it reflects 77% across c and 56% along c, a contrast of 21 points.", "The absorption of a small sphere of it in water has no strong, clear peak between 0.5 and 5 eV, but rises to 51 μm² per μm³ by 5 eV. The sphere's plasmon needs ε₁ near −3.5 and a small ε₂."]}, "run_times": {"this_property": ["r²SCAN single point with independent-particle optics (4 atoms, 784 k-points, 392-point k-mesh for the optics, 49 bands, k·p interpolation between the k-points): 53 s on 4 vCPUs (Intel Xeon)."]}}